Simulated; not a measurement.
{"formula": "ScNbSi", "space_group": "I4/mmm", "property": "electric field gradients and quadrupole couplings", "method": {"name": "r²SCAN", "program": "dft", "known_error": "In our tests on 74 crystals, none a known magnet or with a U, 83 quadrupole couplings lay typically 10% from the measured ones, but small ones can be far off, and in four salts with nearly degenerate d orbitals Fe's Mössbauer splittings were mostly 1.6 to 3 times too large."}, "notes": ["The gradients are for atoms at rest. Vzz is the tensor's principal value of largest size. A coupling is the size of eQVzz/h, for the isotope's tabulated quadrupole moment Q (Stone, IAEA, INDC(NDS)-0833, 2021).", "The gradients are those of the magnetic state, whose order, uneven filling of the orbitals or slight distortion can give a site a gradient or an asymmetry that the structure's symmetry forbids. Where it makes a site's atoms differ, the largest is given. An NQR line leaves out the hyperfine field of that order, which would split it."], "caution": "Some of these results are doubtful; see the notes after them.", "structure": {"cell": {"a": 3.866, "c": 14.826}, "sites": [["Sc", "4e", 0, 0, 0.1763], ["Nb", "4c", 0, 0.5, 0], ["Si", "4e", 0, 0, 0.368]], "relaxed_in": "r²SCAN", "starting_structure": "a calculated one from the Alexandria database"}, "values": {"sites": {"Sc": {"Vzz_1e21_V_per_m2": -2.11, "asymmetry": 0.0, "isotope": "45Sc", "quadrupole_coupling_size_MHz": 11.2, "highest_NQR_line_MHz": 2.4}, "Nb": {"Vzz_1e21_V_per_m2": 2.79, "asymmetry": 0.37, "Vzz_axis": "at right angles to c", "isotope": "93Nb", "quadrupole_coupling_size_MHz": 21.6, "highest_NQR_line_MHz": 3.56}, "Si": {"Vzz_1e21_V_per_m2": -1.21, "asymmetry": 0.0}}}, "ground_state": {"method": "r²SCAN", "program": "dft", "energy_above_hull_meV_per_atom": 27, "magnetic_order": "antiferromagnetic"}, "notes_on_the_results": {"notes": ["At Nb, a coarser mesh of k-points changes the gradient by 6%.", "By Löwdin's projections, Nb's d orbitals hold 4.42 electrons, and dxy + dx²−y² − (dxz + dyz)/2 − dz² is −0.11, with z along the axis of Vzz. These counts move charge from anions to cations, so they compare only between sites with like neighbours, and to about 0.03 electron. A positive imbalance makes Vzz more positive, but uneven p orbitals, which aren't counted, often outweigh it.", "At Sc and Si, a coarser mesh of k-points may change the gradient by up to a quarter, or by 0.04 × 10²¹ V/m² where it is small.", "The remaining notes are on the crystal's structure and ground state.", "Another structure of this formula, one from Alexandria in space group P4/nmm, lies 27 meV per atom below the crystal.", "DFT often gives a metal weak moments that the real one lacks, so this one's may not be real."]}, "run_times": {"this_property": ["r²SCAN single point with electric field gradients, 2 runs (12 atoms, spin-polarised): 28 s (392 k-points) and 37 s (864 k-points) on 16 vCPUs (Intel Xeon).", "r²SCAN single point (12 atoms, 392 k-points, spin-polarised): 22 s on 16 vCPUs (Intel Xeon).", "Together these used 23 vCPU-minutes."]}}